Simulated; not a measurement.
{"material": "amorphous Zr₄₄Hf₂₅Ti₂₅Ta₆ oxide", "nominal_atomic_percent": {"Hf": 8.25, "O": 67.0, "Ta": 1.98, "Ti": 8.25, "Zr": 14.52}, "how_its_cells_were_made": "The learned potential PET-MAD-S 1.6 cooled 6 melts of about 98 atoms (starting temperature 4100 to 4500 K) at 91 to 290 K/ps, with its pressure corrected to DFT's, to 45% of their starting temperature, and then to 300 K in a few ps. VASP, in r²SCAN+rVV10 without spin, then relaxed each glass's atoms and volume at 0 K. Springs kept the hot anions from pairing. So fast a quench leaves more disorder than a real glass has, and the composition may really crystallise or unmix.", "cells": 6, "density": {"method": "The volume that VASP's r²SCAN+rVV10 gave after the learned potential's quench.", "known_error": "It was 4% from the measured density (root mean square) in 45 oxide glasses and dense films.", "g_per_cm3": 6.29}, "thermal_conductivity": {"method": "Calculated by the harmonic theory of Allen and Feldman, in r²SCAN+rVV10 without spin, by our plane-wave PAW DFT code. That relaxed each cell's atoms again at its volume, to 0.003 eV/Å, and found its force constants by perturbation theory, at 500 eV and Γ. They were interpolated to 4×4×4 wavevectors, with the long-ranged forces of the Born charges. A mode's diffusivity sums its couplings to the others by the heat flux, and we gave that sum's delta function a Gaussian's standard deviation of 1.2 meV, which is four spacings of the lower half of the modes. The modes have Bose–Einstein statistics, and the structure is frozen at every temperature. Anharmonicity, the long free paths of sound waves, any electrons' heat and a film's interfaces are left out.", "known_error": "It usually reads low, and it failed its check on films. For about 55 bulk oxide glasses at room temperature, it gave a median 0.8 of the measured value, and 0.65 to 1.1 for eight in ten. About a quarter of those were measured as diffusivities, which we multiplied by our own heat capacities. For 19 oxide and nitride films the median was 0.8 too, but that range was 0.5 to 1.6, and it predicted the changes between one laboratory's films no better than assuming none. In–Zn and In–Ga–Zn oxides read 0.45 to 0.75, and no oxide of Hf or Zr could be checked. Other temperatures are nearly unchecked, and the cold values can be much lower still, as Si₃N₄'s was at 100 K.", "numerical_tests": "In tests on three to fourteen oxide cells each, other k-points, a higher cutoff or HSE06 moved the value at 300 K by under 2%. Twice the atoms moved Al₂O₃'s by 2%, and SiO₂'s by −1 ± 8%. VASP's force constants, with our own sum, agreed within 3% in two cells.", "at_300_k_w_per_m_k": 0.925, "its_standard_error_over_the_cells": 0.01, "by_cell_at_300_k_w_per_m_k": {"1": 0.93, "2": 0.912, "3": 0.947, "4": 0.962, "5": 0.876, "6": 0.923}, "thermal_diffusivity_at_300_k_mm2_per_s": 0.365, "by_temperature_w_per_m_k": {"100 K": 0.423, "150 K": 0.611, "200 K": 0.752, "250 K": 0.853, "300 K": 0.925, "400 K": 1.02, "500 K": 1.07, "600 K": 1.1}}, "minimum_thermal_conductivity": {"method": "Cahill and Pohl's formula, for comparison, with the speeds of sound from Voigt's averages of VASP's r²SCAN+rVV10 elastic constants. For those a learned potential proposed how the ions follow a strain.", "known_error": "For about 75 oxides and nitrides, the value at 300 K was a median 1.0 times the measured one, and 0.7 to 1.6 for eight in ten. Such cells' Young's moduli average about a fifth under the measured ones, so the speeds are probably a tenth low.", "longitudinal_and_transverse_speeds_km_per_s": [5.38, 2.84], "at_300_k_w_per_m_k": 1.0, "at_high_temperature_w_per_m_k": 1.2}, "thermodynamics": {"method": "Our harmonic sums over the same r²SCAN+rVV10 modes of our DFT code, at constant volume.", "known_error": "They weren't checked against measurements. They leave out anharmonicity, expansion, the glass transition and the configurational entropy.", "heat_capacity_j_per_g_k": {"100 K": 0.156, "150 K": 0.243, "200 K": 0.313, "250 K": 0.365, "300 K": 0.403, "400 K": 0.451, "500 K": 0.479, "600 K": 0.495}, "vibrational_entropy_at_300_k_j_per_k_and_mole_of_atoms": 18.7, "zero_point_energy_mev_per_atom": 70.3}, "vibrations": {"method": "Our sums over the same harmonic r²SCAN+rVV10 modes and Allen–Feldman diffusivities of our DFT code, with the cells pooled. A participation ratio is 1 where all atoms share a mode's energy equally.", "known_error": "They weren't checked against measurements. In four cells of various glasses, VASP's wavenumbers agreed within about 5 cm⁻¹ (root mean square). So small a cell describes the lowest band poorly, and overstates a localised mode's participation ratio.", "columns": ["per cent of the modes", "their mean diffusivity in mm²/s", "per cent of the conductivity at 300 K", "their mean participation ratio at Γ", "per cent of the infrared intensity at Γ, by the Born charges of every cell"], "by_wavenumber_per_cm": {"0 to 50": [1.3, 0.982, 4.6, 0.12, 0.0], "50 to 100": [5.9, 0.527, 11.3, 0.22, 0.6], "100 to 150": [8.7, 0.423, 13.1, 0.28, 1.6], "150 to 200": [8.4, 0.395, 11.5, 0.36, 3.2], "200 to 250": [8.7, 0.364, 10.6, 0.41, 6.1], "250 to 300": [8.3, 0.346, 9.2, 0.43, 10.3], "300 to 350": [7.8, 0.329, 7.8, 0.42, 13.7], "350 to 400": [7.5, 0.322, 6.8, 0.4, 11.7], "400 to 450": [7.5, 0.313, 6.1, 0.39, 11.9], "450 to 500": [7.4, 0.298, 5.3, 0.37, 11.8], "500 to 550": [6.4, 0.288, 4.1, 0.34, 8.1], "550 to 600": [5.5, 0.278, 3.1, 0.31, 6.0], "600 to 650": [4.2, 0.275, 2.1, 0.28, 5.1], "650 to 700": [3.1, 0.287, 1.4, 0.28, 3.0], "700 to 750": [3.2, 0.303, 1.4, 0.29, 2.4], "750 to 800": [2.8, 0.279, 1.0, 0.21, 2.1], "800 to 850": [2.1, 0.19, 0.5, 0.12, 1.4], "850 to 900": [0.9, 0.106, 0.1, 0.07, 0.6], "900 to 950": [0.1, 0.091, 0.0, 0.03, 0.2], "950 to 1000": [0.1, 0.011, 0.0, 0.02, 0.1]}}, "dielectric_response": {"method": "Perturbation theory in r²SCAN+rVV10 by our DFT code, on a shifted 2×2×2 mesh, with the ions' part from the harmonic modes at Γ. One soft mode can dominate that part in a cell, so these are medians over every cell.", "known_error": "These weren't themselves checked against measurements. In 356 oxide cells both constants were a median 2% above those of a method in VASP, whose static constant erred by about 25% against measured oxides. That one was 1.6 to 1.8 times too high for five of nine films with much La or Zr, and only 0.4 to 0.6 of the four highest measured constants, those of Nb₂O₅, SrTa₂O₆, LaLuO₃ and a bismuth borate.", "electronic_dielectric_constant": 4.77, "static_dielectric_constant": 22.8, "mean_born_charges_e": {"Hf": 5.16, "O": -2.56, "Ta": 6.05, "Ti": 4.87, "Zr": 5.29}}, "notes_on_the_results": {"remarks": ["1 of the 6 melts showed Bragg peaks at first, and ended amorphous only when cooled again, faster."]}, "run_times": ["r²SCAN+rVV10 relaxation, perturbation theory with a field and Allen–Feldman sums in our DFT code, 6 runs (97 to 100 atoms): 568 to 862 s each on 16 vCPUs (AMD EPYC)."]}